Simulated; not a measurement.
{"formula": "RbCr(C2O4)2·2H2O", "space_group": "C2/m", "property": "magnetocrystalline anisotropy and orbital moments", "method": {"name": "r²SCAN with spin–orbit coupling, in the projected form, by second variation", "program": "dft", "known_error": "On insulators with first-row d³ or high-spin d⁵ ions in our tests, it missed the measured anisotropy by up to 0.35 meV per magnetic atom. On eight of those in the DFT code, second variation missed by up to 0.13 meV, which was half of that crystal's measured value, and gave the wrong sign for one with a tiny anisotropy. r²SCAN has no unique form for spins that can tilt. On 60 random magnets with small cells, in the DFT code but with older PAW data and coarser k-meshes, the spin–orbit part in its multicollinear form, which we trust less, differed from the projected form's by a median of 21%, and had the other sign for 6. In the projected form, second variation came within 10% of self-consistent runs for 56 of the 58 of those that had both."}, "notes": ["These values belong to the calculated collinear order, which may well not be the real one, and another order would have others.", "The anisotropy is for 0 K, and includes the dipolar energy. We haven't tested the orbital moments against measurements.", "The remaining notes are on the crystal's structure and ground state.", "In our tests on oxides, the gap in r²SCAN with a U missed measured ones by 0.5 eV on average, and was about as often too wide as too narrow.", "r²SCAN+U can choose the wrong magnetic order, or give one to a crystal that really has none."], "caution": "Some of these results are doubtful; see the notes after them.", "values": {"anisotropy_constant_MJ_per_m3": 0.051, "anisotropy_energy_meV_per_magnetic_atom": 0.077, "easy_axis": "b", "hard_axis": "[−0.29 0 1]", "direction_is_clear_of_the_known_error": false, "spin_magnetisation_T": 0.14, "orbital_moments_μB": {"spins along b": {"Cr": -0.025}, "spins along [1 0 0.14]": {"Cr": -0.02}}}, "structure": {"cell": {"a": 6.648, "b": 7.22, "c": 10.214, "beta": 91.55}, "sites": [["Rb", "2a", 0, 0, 0], ["Cr", "2d", 0, 0.5, 0.5], ["H", "8j", 0.1521, 0.1122, 0.4028], ["C", "8j", 0.129, 0.3922, 0.2541], ["O", "4i", 0.2107, 0, 0.4444], ["O", "8j", 0.064, 0.3204, 0.3622], ["O", "8j", 0.1883, 0.3047, 0.1612]], "relaxed_in": "r²SCAN+U (U = 1 eV on Cr)", "starting_structure": "a measured one from the Crystallography Open Database"}, "ground_state": {"method": "r²SCAN+U", "program": "dft", "energy_above_hull_meV_per_atom": 46, "magnetic_order": "ferromagnetic", "kind_of_order_is_decided_in_this_method": false}, "notes_on_the_results": {"notes": ["Spin–orbit coupling is added to the collinear state by second variation. In r²SCAN the spin moments within atomic spheres are Cr 2.41 μB. This calculation leaves out the U, so its moments and gap differ from the ground state's. Without spin–orbit coupling, and on a rough k-mesh, the gap is about 3.4 eV.", "The easiest direction comes out as b. Spins along [1 0 0.14] cost 0.077 meV per magnetic atom more, and along [−0.29 0 1], the hardest, 0.140. The barrier between the first two is K = 0.051 MJ/m³. In our tests on insulators semilocal functionals have missed by as much as this K, so which direction is easiest is in some doubt.", "In meV per magnetic atom, the energy along [1 0 0.14] less that along b is made of +0.076 from spin–orbit coupling in second variation and +0.002 from the dipolar fields between the atoms (without a sample's shape). Half the change in each element's spin–orbit energy is Rb +0.000, Cr +0.074, H +0.000, C +0.000, O +0.002. That splits what two elements cause together equally between them, and would add up to the first part if second order were exact.", "Orbital moments are means over a site's atoms, projected on orthogonalised (Löwdin) atomic orbitals, in second variation, and positive where parallel to the atom's spin.", "The anisotropy field 2|K|/M would be 0.89 T and the hardness 1.77, but no field, magnetic hardness or energy product is given as a value where μ₀M is under 0.2 T.", "The dipolar part is summed over the spin density of the run without spin–orbit coupling. It leaves out each atom's field on itself, taking an atom to be all the points that lie nearest to it. With touching spheres as the atoms, it would be +0.005 meV per magnetic atom, in place of +0.002.", "In its projected form, r²SCAN sees the spin density only along the direction that is being tested, so a tilt of the spins away from that direction has no exchange field.", "The finest k-mesh has 384 points, with a smearing of 0.05 eV. The directions are compared by their free energies at that smearing. The PAW data and the cutoff, of 594 eV, are the defaults of the DFT code.", "The remaining notes are on the crystal's structure and ground state.", "The magnetic order is undecided, since the lowest states are too close to rank with confidence.", "The gap depends on the order: in r²SCAN+U and on the same k-points, another state, with opposed spins and no net moment, has a gap that is 0.08 eV wider."]}, "run_times": {"this_property": ["r²SCAN single point (20 atoms, 48 k-points, spin-polarised): 20 s on 4 vCPUs (Intel Xeon).", "NumPy and SciPy, dipolar sum over the spin density: 14 s on 4 vCPUs (Intel Xeon).", "r²SCAN single point with force-theorem magnetic anisotropy, continued from the converged state (20 atoms, 48 k-points, 384-point k-mesh for the non-self-consistent bands, spin-polarised): 2.0 min on 4 vCPUs (Intel Xeon).", "Together these used 10 vCPU-minutes."]}}